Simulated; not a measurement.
{"formula": "Sc4PtZn2Ga", "space_group": "R-3m", "property": "relaxed structure and formation energy", "method": {"name": "r²SCAN", "program": "dft", "known_error": "On alloys and other crystals with few anions or none in our tests, it missed measured formation enthalpies by 0.05 eV per atom and volumes by 1.5% on average. Its competing phases and elements may have used any of our builds. Put on one zero, their energies agreed within 0.13 meV per atom in nine of ten, but about one magnetic run in fifty ended in another state."}, "notes": ["A learned potential took the relaxation's first steps, and DFT finished it. No distortion of lower symmetry was looked for, except any that an order of spins or orbitals brings, so the crystal may be unstable against one.", "The values with spin–orbit coupling rest on a further run, with no atom moved. All the others leave it out.", "The hull is built from a list of measured and predicted phases of these elements, in the same method. Most of those were relaxed by a learned potential and then loosely by DFT, which in a few left the potential's cell as it was.", "In our tests the cohesive energies of 22 transition metals missed by 0.4 eV per atom on average, and a compound carries its elements' errors in proportion.", "The states at the Fermi level are averaged over about 0.1 eV.", "A label such as Sc1 counts that element's sites, in the structure's order.", "The formation energy is relative to hcp Sc (ferromagnetic in r²SCAN, unlike the real metal; the moments lower that metal by about 40 meV per Sc atom), fcc Pt, hcp Zn and α-Ga.", "Our list of phases has no other structure of this formula, so none was compared."], "values": {"formation_energy_eV_per_atom": -0.733, "energy_above_hull_meV_per_atom": 0, "cohesive_energy_eV_per_atom": 4.18, "band_gap_eV": 0.0, "states_at_fermi_level_per_eV_per_atom": 0.48, "unenhanced_sommerfeld_coefficient_mJ_per_K2_per_mol_of_atoms": 1.14, "density_g_per_cm3": 6.57, "volume_Å3_per_atom": 18.19, "magnetic_order": "none", "formation_energy_with_spin_orbit_eV_per_atom": -0.73, "band_gap_with_spin_orbit_eV": 0.0, "states_at_fermi_level_with_spin_orbit_per_eV_per_atom": 0.5, "dimensions_of_bonding": 3, "is_polar": false, "nearest_neighbours_Å": {"Sc–Pt": 2.82, "Sc–Zn": 2.84, "Sc–Ga": 2.89}, "neighbours": {"Sc1": "1 Pt at 2.82 Å, 4 Zn (3 at 2.84 and 1 at 2.86 Å), 3 Ga at 2.89 Å and 6 Sc (3 at 3.31 and 3 at 3.37 Å)", "Sc2": "3 Pt at 2.86 Å, 4 Zn (1 at 2.87 and 3 at 2.90 Å), 1 Ga at 2.90 Å and 6 Sc (3 at 3.27 and 3 at 3.31 Å)", "Pt": "8 Sc (2 at 2.82 and 6 at 2.86 Å) and 6 Zn at 3.34 Å", "Zn": "8 Sc at 2.84 to 2.90 Å, 3 Ga at 3.29 Å and 3 Pt at 3.34 Å", "Ga": "8 Sc (6 at 2.89 and 2 at 2.90 Å) and 6 Zn at 3.29 Å"}, "lowest_mixture_of_other_formulas": [{"formula": "Sc3PtZn2", "space_group": "P-3m1", "share_of_atoms": 0.643, "formation_energy_eV_per_atom": -0.74, "structure_is_from": "Alexandria"}, {"formula": "Sc3Ga2", "space_group": "I4/mcm", "share_of_atoms": 0.179, "formation_energy_eV_per_atom": -0.643, "structure_is_from": "the Materials Project"}, {"formula": "ScZnGa", "space_group": "P6_3mc", "share_of_atoms": 0.107, "formation_energy_eV_per_atom": -0.617, "structure_is_from": "our own calculations"}, {"formula": "Sc2PtGa", "space_group": "P2_1/m", "share_of_atoms": 0.071, "formation_energy_eV_per_atom": -1.037, "structure_is_by_analogy": true}], "energy_above_that_mixture_meV_per_atom": -2}, "structure": {"cell": {"a": 4.692, "c": 22.9}, "sites": [["Sc", "6c", 0, 0, 0.1229], ["Sc", "6c", 0, 0, 0.3732], ["Pt", "3a", 0, 0, 0], ["Zn", "6c", 0, 0, 0.248], ["Ga", "3b", 0, 0, 0.5]], "relaxed_in": "r²SCAN", "before_relaxation": {"source": "a calculated one from the Alexandria database", "space_group": "R-3m", "cell": {"a": 4.711, "c": 23.051}, "sites": [["Sc", "6c", 0, 0, 0.1233], ["Sc", "6c", 0, 0, 0.3733], ["Pt", "3a", 0, 0, 0], ["Zn", "6c", 0, 0, 0.2481], ["Ga", "3b", 0, 0, 0.5]]}}, "notes_on_the_results": {"notes": ["No lower state came from starting with parallel spins."]}, "run_times": {"relaxation_and_ground_state": ["The learned potential PET-MAD, first guess at the structure, which DFT may not use (8 atoms): 14 s on 4 vCPUs (AMD EPYC).", "r²SCAN single point, 5 runs (8 atoms): from 8 s (256 k-points, light settings) to 17 s (784 k-points) on 4 vCPUs (AMD EPYC), summing to 58 s.", "r²SCAN relaxation (8 atoms, 256 k-points, 5 steps): 15 s on 4 vCPUs (AMD EPYC).", "r²SCAN single point with band energies (8 atoms, 338 k-points, bands at 154 k-points): 17 s on 4 vCPUs (AMD EPYC).", "r²SCAN single point with density of states (8 atoms, 108 k-points, 864-point k-mesh for the density of states): 12 s on 4 vCPUs (AMD EPYC).", "r²SCAN+SOC single point with density of states (8 atoms, 108 k-points, 864-point k-mesh for the density of states): 14 s on 16 vCPUs (AMD EPYC).", "Together these used 11 vCPU-minutes."]}}